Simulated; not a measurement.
{"material": "amorphous Hf₇₀Ta₁₂Zr₁₀La₈ oxide", "nominal_atomic_percent": {"Hf": 23.18, "La": 2.65, "O": 66.89, "Ta": 3.97, "Zr": 3.31}, "how_its_cells_were_made": "The learned potential PET-MAD-S 1.6 cooled 6 melts of about 101 atoms (starting temperature 4100 to 4400 K) at 90 to 96 K/ps, with its pressure corrected to DFT's, to 45% of their starting temperature, and then to 300 K in a few ps. VASP, in r²SCAN+rVV10 without spin, then relaxed each glass's atoms and volume at 0 K. Springs kept the hot anions from pairing. So fast a quench leaves more disorder than a real glass has, and the composition may really crystallise or unmix.", "cell": "Number 5 of 6. One cell's values scatter about the glass's.", "atoms_in_the_cell": {"Hf": 23, "La": 4, "O": 68, "Ta": 4, "Zr": 3}, "structure": {"method": "A learned potential's quench, last relaxed in r²SCAN+rVV10 by our DFT code.", "cubic_cell_side_angstrom": 11.009, "positions_angstrom": {"Hf": [[1.68, 10.89, 3.5], [9.44, 9.79, 9.13], [9.56, 1.08, 3.45], [1.23, 7.36, 4.67], [5.93, 4.66, 7.67], [8.78, 4.08, 0.85], [0.67, 1.28, 8.61], [10.22, 9.78, 5.83], [3.32, 3.19, 3.35], [6.11, 3.16, 10.57], [8.47, 0.84, 0.24], [2.07, 8.97, 9.85], [10.27, 6.64, 9.73], [5.51, 6.14, 3.86], [5.2, 7.8, 7.38], [5.72, 0.56, 2.14], [7.01, 8.53, 2.35], [8.67, 6.98, 6.67], [3.13, 1.36, 10.46], [5.59, 10.23, 10.2], [7.06, 6.78, 10.09], [1.2, 5.94, 1.51], [10.65, 9.15, 1.6]], "La": [[4.12, 1.53, 7.02], [8.32, 1.91, 7.85], [0.19, 3.76, 5.52], [3.11, 4.95, 9.89]], "O": [[1.0, 8.86, 6.16], [1.06, 5.98, 10.31], [7.46, 3.98, 6.52], [4.11, 6.02, 7.89], [3.09, 9.78, 2.57], [8.59, 2.32, 4.79], [1.47, 8.51, 0.78], [7.86, 0.58, 2.32], [1.21, 2.17, 10.71], [9.97, 6.15, 7.87], [5.77, 5.11, 9.75], [2.55, 2.34, 8.59], [4.47, 3.78, 6.64], [9.94, 0.86, 9.69], [8.69, 5.48, 10.37], [2.47, 3.22, 5.14], [6.12, 2.82, 8.51], [6.33, 9.8, 1.01], [1.75, 10.84, 10.01], [5.38, 6.25, 5.8], [4.12, 3.08, 10.91], [10.38, 7.05, 1.38], [4.46, 0.46, 9.13], [3.74, 5.16, 3.94], [0.27, 5.85, 3.56], [8.21, 2.76, 10.25], [8.97, 8.67, 2.69], [10.85, 2.66, 3.51], [10.66, 2.62, 7.53], [6.91, 8.43, 6.21], [9.52, 2.19, 1.4], [2.26, 7.17, 2.89], [10.33, 10.91, 7.53], [6.22, 4.28, 3.92], [2.93, 10.87, 5.08], [8.64, 7.95, 9.73], [7.04, 7.13, 0.99], [8.72, 4.69, 2.89], [11.0, 0.35, 4.78], [2.21, 1.62, 2.59], [3.13, 7.68, 5.54], [10.79, 4.44, 1.04], [3.22, 8.58, 8.18], [1.4, 5.72, 6.01], [5.88, 8.38, 9.22], [9.14, 8.82, 7.31], [4.9, 1.98, 3.22], [6.51, 0.74, 6.47], [7.0, 6.46, 7.85], [7.55, 10.76, 9.44], [0.13, 8.54, 9.39], [4.24, 0.33, 0.75], [6.43, 1.24, 0.27], [0.0, 0.18, 2.15], [2.12, 4.11, 1.95], [2.02, 10.99, 7.47], [3.17, 6.38, 0.71], [9.42, 9.99, 0.27], [0.58, 9.05, 3.52], [6.81, 4.09, 1.12], [9.09, 5.42, 5.25], [7.34, 6.98, 3.8], [6.01, 10.1, 3.71], [3.89, 8.89, 10.89], [9.96, 7.72, 5.1], [4.8, 9.69, 6.5], [8.46, 10.49, 4.95], [5.01, 7.71, 2.63]], "Ta": [[3.4, 8.18, 1.65], [6.64, 10.17, 5.5], [2.76, 9.56, 6.49], [7.9, 4.03, 4.61]], "Zr": [[3.35, 5.33, 5.95], [9.41, 6.65, 3.33], [0.62, 2.63, 1.56]]}}, "density": {"method": "The volume that VASP's r²SCAN+rVV10 gave after the learned potential's quench.", "known_error": "It was 4% from the measured density (root mean square) in 45 oxide glasses and dense films.", "g_per_cm3": 8.4}, "thermal_conductivity": {"method": "Calculated by the harmonic theory of Allen and Feldman, in r²SCAN+rVV10 without spin, by our plane-wave PAW DFT code. That relaxed the cell's atoms again at its volume, to 0.003 eV/Å, and found its force constants by perturbation theory, at 500 eV and Γ. They were interpolated to 4×4×4 wavevectors, with the long-ranged forces of the Born charges. A mode's diffusivity sums its couplings to the others by the heat flux, and we gave that sum's delta function a Gaussian's standard deviation of 1.1 meV, which is four spacings of the lower half of the modes. The modes have Bose–Einstein statistics, and the structure is frozen at every temperature. Anharmonicity, the long free paths of sound waves, any electrons' heat and a film's interfaces are left out.", "known_error": "It usually reads low, and it failed its check on films. For about 55 bulk oxide glasses at room temperature, it gave a median 0.8 of the measured value, and 0.65 to 1.1 for eight in ten. About a quarter of those were measured as diffusivities, which we multiplied by our own heat capacities. For 19 oxide and nitride films the median was 0.8 too, but that range was 0.5 to 1.6, and it predicted the changes between one laboratory's films no better than assuming none. In–Zn and In–Ga–Zn oxides read 0.45 to 0.75, and no oxide of Hf or Zr could be checked. Other temperatures are nearly unchecked, and the cold values can be much lower still, as Si₃N₄'s was at 100 K.", "at_300_k_w_per_m_k": 0.773, "along_x_y_and_z_at_300_k_w_per_m_k": [0.842, 0.729, 0.748], "by_temperature_w_per_m_k": {"100 K": 0.387, "150 K": 0.529, "200 K": 0.638, "250 K": 0.716, "300 K": 0.773, "400 K": 0.844, "500 K": 0.883, "600 K": 0.906}}, "dielectric_response": {"method": "Perturbation theory in r²SCAN+rVV10 by our DFT code, on a shifted 2×2×2 mesh, with the ions' part from the harmonic modes at Γ. One soft mode can dominate that part in a cell.", "known_error": "These weren't themselves checked against measurements. In 356 oxide cells both constants were a median 2% above those of a method in VASP, whose static constant erred by about 25% against measured oxides. That one was 1.6 to 1.8 times too high for five of nine films with much La or Zr, and only 0.4 to 0.6 of the four highest measured constants, those of Nb₂O₅, SrTa₂O₆, LaLuO₃ and a bismuth borate.", "electronic_dielectric_constant": 4.32, "static_dielectric_constant": 19.9, "mean_born_charges_e": {"Hf": 5.01, "La": 4.38, "O": -2.51, "Ta": 5.77, "Zr": 4.85}}, "run_times": ["r²SCAN+rVV10 relaxation, perturbation theory with a field and Allen–Feldman sums in our DFT code (102 atoms): 864 s on 16 vCPUs (AMD EPYC)."]}